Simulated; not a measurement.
{"formula": "ICl", "space_group": "P2_1/c", "property": "relaxed structure and ground state", "method": {"name": "RPBE", "program": "dft", "in_general": "The crystal is relaxed with density functional theory in a plane-wave PAW code, using RPBE, a GGA functional, with spin. DFT starts from a learned potential's guess (PET-MAD or PET-OMat) where that lies near the starting structure, and from the starting structure too where the guess goes far. A few collinear magnetic orders are tried wherever a moment survives, and the relaxation keeps the starting symmetry unless such an order lowers it. All this is at 0 K, for perfectly ordered crystals, without zero-point energy, spin–orbit coupling, a Hubbard U or long-range dispersion forces."}, "caution": "Some of these results are doubtful; see the notes after them.", "values": {"volume_Å3_per_atom": 61.4, "density_g_per_cm3": 2.2, "formation_energy_eV_per_atom": -0.176, "band_gap_eV": 1.99, "least_direct_gap_eV": 2.01, "magnetic_order": "none"}, "structure": {"cell": {"a": 13.547, "b": 6.382, "c": 12.136, "beta": 110.56}, "sites": [["I", "4e", 0.2011, 0.1223, 0.0941], ["I", "4e", 0.2803, 0.5029, 0.8429], ["Cl", "4e", 0.1304, 0.2737, 0.373], ["Cl", "4e", 0.4126, 0.7525, 0.3291]], "relaxed_in": "RPBE", "starting_structure": "a measured one from the Crystallography Open Database", "before_relaxation": {"space_group": "P2_1/c", "cell": {"a": 12.357, "b": 4.38, "c": 11.9, "beta": 117.45}, "sites": [["I", "4e", 0.179, 0.134, 0.091], ["I", "4e", 0.297, 0.632, 0.861], ["Cl", "4e", 0.084, 0.152, 0.378], ["Cl", "4e", 0.462, 0.642, 0.342]]}}, "measured": ["Measured at an unlisted temperature: a = 12.357 Å, b = 4.380 Å, c = 11.900 Å and β = 117.45° (Wyckoff, Crystal Structures, volume 1, 1963; COD 9008992). The relaxed volume is 71.9% larger. In the measured cell, the relaxed fractional coordinates put the farthest atom 0.81 Å from its measured place. One I atom's nearest Cl in the measured crystal lies at 2.44 Å, and in the relaxed one those two lie 2.60 Å apart. Either the calculation or the measurement may be at fault, since published coordinates are often much less sure than the cell."], "notes_on_the_results": {"notes": ["Relaxed ICl: space group P2_1/c, 16 atoms in the primitive cell, 61.40 Å³ per atom, 2.20 g/cm³", "Neighbours: I1 has 1 Cl at 2.60 Å and 1 I at 2.94 Å (Cl–I–I 179°). I2 has 2 Cl at 2.43 and 2.81 Å and 1 I at 2.94 Å. Cl1 has 2 I at 2.60 and 2.81 Å (106° apart). Cl2 has 1 I at 2.43 Å.", "The strongest bonds, judged by their lengths, form chains, and the shortest contact between those is Cl–Cl at 4.76 Å.", "DFT ends in this structure both from the starting structure and from a learned potential's guess.", "Formation energy: −0.176 eV per atom, from solid I₂ (space group Cmce) and Cl₂ molecules.", "Magnetism: no moments survive from a start with parallel spins.", "Band gap (RPBE): 1.99 eV, indirect, from the zone-boundary point k = (0.5, 0, 0) to a point near k = (0.46, 0, −0.34). At their nearest, the two edges' k-points lie 0.19 Å⁻¹ apart. The least direct gap is 2.01 eV, at Γ. Here k is in the reciprocal axes of the conventional cell."], "on_the_method": {"caveats": ["Its layers, chains or molecules are all but unbound in this functional, so its volume probably depends on where the relaxation stopped."]}}, "run_times": {"this_calculation": ["RPBE single point, 2 runs (16 atoms, spin-polarised): 11 s (18 k-points) and 13 s (24 k-points) on 4 vCPUs (AMD EPYC).", "RPBE relaxation, 4 runs (16 atoms): from 7 s (9 k-points, 2 steps) to 78 s (18 k-points, 21 steps) on 4 vCPUs (AMD EPYC), summing to 2.2 min.", "RPBE relaxation (16 atoms, 48 k-points, 2 steps): 16 s on 16 vCPUs (AMD EPYC).", "RPBE single point with band energies, 2 runs (16 atoms, 12 k-points): 12 s (bands at 43 k-points) and 14 s (bands at 55 k-points) on 16 vCPUs (AMD EPYC).", "RPBE single point with band energies (16 atoms, 12 k-points, bands at 20 k-points): 15 s on 4 vCPUs (AMD EPYC).", "Together these used 23 vCPU-minutes."]}}